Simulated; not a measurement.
{"formula": "CaLa2ScTe4", "space_group": "P2/m", "property": "plasma frequency and Fermi velocity", "method": {"name": "r²SCAN+rVV10", "program": "The DFT code and BoltzTraP2 26.3.1", "known_error": "In our tests on 28 metals, its plasma frequencies missed the measured ones by 13% in the median and were mostly too high, most of all in the magnets Fe and FeSn, at 1.7 and 2.6 times the measured."}, "notes": ["BoltzTraP2 interpolated the bands from 4666 irreducible k-points. The sums over the Fermi surface are at 300 K, without spin–orbit coupling. The plasma frequency is Drude's, unscreened. All electrons are taken to have one mean free path λ, which isn't calculated. Correlations that make electrons heavier are left out."], "structure": {"cell": {"a": 7.646, "b": 4.403, "c": 7.758, "beta": 109.15}, "sites": [["Ca", "1a", 0, 0, 0], ["La", "1f", 0, 0.5, 0.5], ["La", "1g", 0.5, 0, 0.5], ["Sc", "1e", 0.5, 0.5, 0], ["Te", "2m", 0.2659, 0, 0.7749], ["Te", "2n", 0.2515, 0.5, 0.2304]], "relaxed_in": "r²SCAN+rVV10", "starting_structure": "a calculated one from the Alexandria database"}, "values": {"plasma_frequency_eV": 3.66, "rms_fermi_velocity_1e5_m_per_s": 5.2, "resistivity_times_mean_free_path_1e-16_ohm_m2": 20.5, "lowest_plasma_frequency_eV": 3.46, "highest_plasma_frequency_eV": 3.78, "resistivity_times_mean_free_path_along_best_axis_1e-16_ohm_m2": 19.3, "resistivity_times_mean_free_path_along_worst_axis_1e-16_ohm_m2": 22.4}, "ground_state": {"method": "r²SCAN+rVV10", "program": "dft", "energy_above_hull_meV_per_atom": 63, "magnetic_order": "none"}, "notes_on_the_results": {"notes": ["The plasma frequency is 3.78 eV along c, 3.73 along b and 3.46 normal to the bc plane, with a root mean square of 3.66. On their own k-mesh, these sums have 0.58 states per eV and atom at the Fermi level.", "The resistivity times λ is 19.3 × 10⁻¹⁶ Ω m² along c, 20.0 along b and 22.4 normal to the bc plane, with a harmonic mean of 20.5."]}, "run_times": {"this_property": ["r²SCAN+rVV10 single point with band energies, 11 runs (8 atoms, 200 k-points): from 15 s (bands at 100 k-points) to 2.5 min (bands at 1,556 k-points) on 16 vCPUs, summing to 7.2 min.", "BoltzTraP2, band interpolation and Boltzmann transport, 4 runs (8 atoms, 5 bands): from 4 s (100 irreducible k-points) to 20 s (1,743 irreducible k-points) on 4 vCPUs (AMD EPYC), summing to 33 s.", "BoltzTraP2, band interpolation and Boltzmann transport (8 atoms, 5 bands, 4,666 irreducible k-points): 58 s on 32 vCPUs (AMD EPYC).", "Together these used 2.5 vCPU-hours."]}}